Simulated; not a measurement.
{"formula": "Li3LaTe3", "space_group": "R-3", "property": "Bader charges", "method": {"name": "r²SCAN+rVV10, with Bader's analysis of the density", "program": "our DFT code", "known_error": "In our tests on over 100 crystals, our DFT code's and VASP's mean charges of an element differed by 0.01 e in the median, and by about 0.3 e at most, in perchlorates, where our DFT code's match a calculation with all the electrons."}, "notes": ["A Bader charge is not an oxidation state: in a salt it's usually smaller, and in an alloy it also counts how the atoms share the space.", "Our own script averages the atoms' charges, and gives any maximum of the density on a bond between two like atoms of a non-metal or metalloid to those atoms.", "The values leave out spin–orbit coupling.", "The remaining notes are on the crystal's structure and ground state.", "The gap in r²SCAN+rVV10 is typically 20 to 30% too narrow, by our tests.", "With spin–orbit coupling a gap in r²SCAN+rVV10 is usually too narrow, so it needn't be nearer the real one than the gap without."], "structure": {"cell": {"a": 7.988, "c": 22.353}, "sites": [["Li", "18f", 0.0053, 0.319, 0.1231], ["La", "6c", 0, 0, 0.334], ["Te", "18f", 0.0027, 0.3498, 0.9156]], "relaxed_in": "r²SCAN+rVV10", "starting_structure": "a calculated one from the Alexandria database"}, "values": {"mean_charges_e": {"Li": 0.88, "La": 1.75, "Te": -1.46}, "mean_basin_volumes_Å3": {"Li": 4.1, "La": 23.5, "Te": 56.2}}, "ground_state": {"method": "r²SCAN+rVV10", "program": "our DFT code", "energy_above_hull_meV_per_atom": 34, "magnetic_order": "none"}, "run_times": {"this_property": ["Our DFT code, r²SCAN+rVV10 single point with Bader charges (14 atoms, 100 k-points): 7 s on 16 vCPUs (AMD EPYC)."]}}